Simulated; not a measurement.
{"material": "amorphous La₁O₀.₉₁N₀.₃₉ on GaSb", "family": "amorphous insulators on silicon, germanium and other cubic channels", "design": {"channel": "GaSb", "host": "La", "guest": null, "share": 0.5, "nitrogen": 0.3}, "what": "one periodic stack of amorphous La₁O₀.₉₁N₀.₃₉ and GaSb(001), with two interfaces", "formula": "Ga48La61N27O63Sb40", "method": "A stack is periodic, with two abrupt interfaces on GaSb(001), and has no native oxide, interlayer, hydrogen or fixed charge. Both of the channel's faces end in Ga. The insulator has just enough extra anions to take the electrons of the faces' cut bonds. The insulator was melted and quenched between the faces by the learned potential PET-MAD, with every mass set to 25 u, under restraints that keep the channel whole, its back bonds free of anions, the anions apart and the film unpolarised. Then r²SCAN relaxed it for up to about eight steps at one k-point, with the channel's inner planes held, and lined up the two sides by the potentials at their atoms. The insulator's edges are medians over 6 cells of the glass alone, which PET-MAD quenched and r²SCAN relaxed. They are from PBE0 with 1/ε∞ of exact exchange, in one snapshot of PET-MAD's zero-point and 300 K vibrations. The channel's edges are HSE06's at r²SCAN's lattice, with the valence edge raised as spin–orbit coupling raises r²SCAN's. The code is our DFT code, but for the channel's lattice and spin–orbit shift and the glass's ε∞, which are VASP's.", "check_against_measurements": {"summary": "This method failed its check, against internal photoemission from one group on 12 channels and photoemission from seven groups on silicon. Between channels, a change in the insulator's conduction edge over the channel's valence edge was 0.68 eV off (root mean square), where 0.5 was allowed and predicting no change gives 0.70. A change of insulator was 0.69 eV off for electrons, against 0.64, and 0.87 for holes, against 0.92. Without silica, both were about twice as far off as predicting no change. Against internal photoemission, the conduction edges of insulators other than silica lay 0.5 eV too low on silicon, on average, and 0.5 eV too high on germanium. Barriers for holes were 0.7 eV too high on average, and Al₂O₃'s and HfO₂'s on silicon 0.9 to 2.3 eV too high. Nine of the alloy channels weren't compared, SiGe among them. The channel's gap, which the barrier for electrons subtracts, is unchecked, as are the density, the permittivity and the bonds.", "properties": {}}, "caveats": ["The potential feels no long-range field, and it sets where the ions near the interface end up, and so the interface's dipole. Melting eight pairs again in r²SCAN moved their mean barriers by up to 0.7 eV, and the standard errors leave that out.", "A stack has a gap if r²SCAN gives it over 0.3 eV at its one k-point. The others are averaged in, and the mean is unsound if they are the majority.", "By our own rule, a cell is partly crystallised if its cations' strongest Bragg peak is over half a perfect crystal's. Glassy ones have 0.15 to 0.4 of it, and some lie between.", "The hybrid's gaps of these glasses can miss those of real films by about 2 eV either way. Silica's is 9.9 eV against a measured 8.9 (Afanas'ev and Stesmans, 2000)."], "this_stack": {"electron_barrier_ev": 0.677, "hole_barrier_ev": 1.607, "r2scan_gap_at_one_k_point_ev": 0.897}, "mean_of_all_stacks": {"electron_barrier_ev": 1.049, "hole_barrier_ev": 1.235, "percent_with_a_gap": 80.0}, "partly_crystallised": false, "strongest_bragg_peak_of_the_cations": 0.345, "mean_atom_of_the_channel_faces": {"bonds_to_insulator_anions": 1.875, "bonds_to_insulator_cations": 0.0, "bonds_along_the_face": 0.0, "share_with_under_four_bonds": 0.125}, "largest_force_left_ev_angstrom": 0.384, "quench_ps": 13.8, "structure_from_learned_potential": {"lattice_angstrom": [[12.272, 0.0, 0.0], [0.0, 12.272, 0.0], [0.0, 0.0, 36.698]], "sites_fractional": [["Ga", 0.9567, 0.9538, 0.4097], ["Ga", 0.2719, 0.275, 0.4184], ["Ga", 0.0506, 0.5398, 0.4178], ["Ga", 0.2166, 0.7472, 0.418], ["Ga", 0.5623, 0.0113, 0.4305], ["Ga", 0.7291, 0.2367, 0.4285], ["Ga", 0.4533, 0.4828, 0.4255], ["Ga", 0.7901, 0.7733, 0.4226], ["Sb", 0.1325, 0.3806, 0.3746], ["Sb", 0.3906, 0.12, 0.3818], ["Sb", 0.1212, 0.8785, 0.3715], ["Sb", 0.3769, 0.6401, 0.3811], ["Sb", 0.6151, 0.3766, 0.3824], ["Sb", 0.8696, 0.1311, 0.3793], ["Sb", 0.6407, 0.8764, 0.3793], ["Sb", 0.879, 0.6197, 0.3798], ["Ga", 0.0007, 0.2512, 0.335], ["Ga", 0.2577, 0.0097, 0.3354], ["Ga", 0.9961, 0.7457, 0.3338], ["Ga", 0.2592, 0.5092, 0.335], ["Ga", 0.5015, 0.2511, 0.3368], ["Ga", 0.7522, 0.002, 0.3345], ["Ga", 0.5062, 0.7557, 0.3363], ["Ga", 0.7453, 0.4962, 0.3375], ["Sb", 0.125, 0.125, 0.2926], ["Sb", 0.375, 0.375, 0.2926], ["Sb", 0.125, 0.625, 0.2926], ["Sb", 0.375, 0.875, 0.2926], ["Sb", 0.625, 0.125, 0.2926], ["Sb", 0.875, 0.375, 0.2926], ["Sb", 0.625, 0.625, 0.2926], ["Sb", 0.875, 0.875, 0.2926], ["Ga", 0.0, 0.0, 0.2508], ["Ga", 0.25, 0.25, 0.2508], ["Ga", 0.0, 0.5, 0.2508], ["Ga", 0.25, 0.75, 0.2508], ["Ga", 0.5, 0.0, 0.2508], ["Ga", 0.75, 0.25, 0.2508], ["Ga", 0.5, 0.5, 0.2508], ["Ga", 0.75, 0.75, 0.2508], ["Sb", 0.125, 0.375, 0.209], ["Sb", 0.375, 0.125, 0.209], ["Sb", 0.125, 0.875, 0.209], ["Sb", 0.375, 0.625, 0.209], ["Sb", 0.625, 0.375, 0.209], ["Sb", 0.875, 0.125, 0.209], ["Sb", 0.625, 0.875, 0.209], ["Sb", 0.875, 0.625, 0.209], ["Ga", 0.0, 0.25, 0.1672], ["Ga", 0.25, 0.0, 0.1672], ["Ga", 0.0, 0.75, 0.1672], ["Ga", 0.25, 0.5, 0.1672], ["Ga", 0.5, 0.25, 0.1672], ["Ga", 0.75, 0.0, 0.1672], ["Ga", 0.5, 0.75, 0.1672], ["Ga", 0.75, 0.5, 0.1672], ["Sb", 0.125, 0.125, 0.1254], ["Sb", 0.375, 0.375, 0.1254], ["Sb", 0.125, 0.625, 0.1254], ["Sb", 0.375, 0.875, 0.1254], ["Sb", 0.625, 0.125, 0.1254], ["Sb", 0.875, 0.375, 0.1254], ["Sb", 0.625, 0.625, 0.1254], ["Sb", 0.875, 0.875, 0.1254], ["Ga", 0.0062, 0.9918, 0.0827], ["Ga", 0.2548, 0.244, 0.0814], ["Ga", 0.001, 0.5009, 0.084], ["Ga", 0.2551, 0.7429, 0.0813], ["Ga", 0.5008, 0.9983, 0.0834], ["Ga", 0.7559, 0.2463, 0.0847], ["Ga", 0.4993, 0.5006, 0.0821], ["Ga", 0.7581, 0.7433, 0.0825], ["Sb", 0.1337, 0.3877, 0.041], ["Sb", 0.3891, 0.1257, 0.037], ["Sb", 0.1234, 0.8574, 0.0379], ["Sb", 0.3776, 0.619, 0.0352], ["Sb", 0.6392, 0.3785, 0.0439], ["Sb", 0.8909, 0.1316, 0.0429], ["Sb", 0.6203, 0.8635, 0.0421], ["Sb", 0.8922, 0.6258, 0.0384], ["Ga", 0.0023, 0.3115, 0.9913], ["Ga", 0.2747, 0.9603, 0.0012], ["Ga", 0.0397, 0.7024, 0.987], ["Ga", 0.2258, 0.5168, 0.9885], ["Ga", 0.5617, 0.2388, 0.9966], ["Ga", 0.7093, 0.0408, 0.019], ["Ga", 0.4891, 0.764, 0.9925], ["Ga", 0.7808, 0.4834, 0.999], ["La", 0.066, 0.4723, 0.8175], ["La", 0.3195, 0.0913, 0.871], ["O", 0.6052, 0.3046, 0.5263], ["O", 0.1178, 0.2235, 0.5864], ["N", 0.5427, 0.732, 0.9462], ["N", 0.8484, 0.6238, 0.8898], ["N", 0.7148, 0.0582, 0.6469], ["La", 0.0514, 0.6335, 0.8988], ["La", 0.8974, 0.6345, 0.5694], ["La", 0.0025, 0.3555, 0.5597], ["O", 0.2014, 0.9809, 0.5215], ["O", 0.215, 0.2458, 0.8981], ["La", 0.1277, 0.8895, 0.7289], ["O", 0.4265, 0.575, 0.8951], ["O", 0.5225, 0.8824, 0.6454], ["La", 0.8084, 0.9422, 0.774], ["La", 0.8332, 0.1636, 0.9537], ["N", 0.2165, 0.8824, 0.785], ["O", 0.984, 0.3363, 0.7777], ["La", 0.5794, 0.2549, 0.6903], ["La", 0.5073, 0.0673, 0.6185], ["La", 0.8301, 0.2451, 0.7581], ["O", 0.8686, 0.1944, 0.5772], ["O", 0.4079, 0.1481, 0.5], ["O", 0.6304, 0.4414, 0.8948], ["La", 0.5025, 0.2879, 0.4738], ["La", 0.5838, 0.7719, 0.589], ["O", 0.4789, 0.4162, 0.7039], ["N", 0.5025, 0.9204, 0.4678], ["O", 0.4795, 0.7233, 0.8283], ["O", 0.7238, 0.7075, 0.4643], ["La", 0.3904, 0.3187, 0.8046], ["La", 0.3079, 0.5003, 0.7205], ["La", 0.2908, 0.0303, 0.4676], ["N", 0.9407, 0.8705, 0.7206], ["O", 0.226, 0.6576, 0.5196], ["O", 0.4157, 0.4607, 0.5694], ["O", 0.4086, 0.1425, 0.9271], ["La", 0.3434, 0.756, 0.9173], ["N", 0.1387, 0.6124, 0.9616], ["La", 0.1016, 0.784, 0.4953], ["N", 0.9832, 0.9979, 0.6261], ["La", 0.8196, 0.8499, 0.5078], ["N", 0.784, 0.7871, 0.5783], ["N", 0.3159, 0.0523, 0.6083], ["La", 0.8744, 0.2474, 0.6382], ["La", 0.2617, 0.5988, 0.5772], ["O", 0.7522, 0.0762, 0.7325], ["O", 0.536, 0.3265, 0.9568], ["N", 0.3989, 0.916, 0.8934], ["O", 0.1316, 0.0347, 0.8724], ["O", 0.9085, 0.899, 0.827], ["N", 0.621, 0.9317, 0.7948], ["La", 0.766, 0.5149, 0.6488], ["La", 0.5937, 0.1184, 0.7842], ["O", 0.9487, 0.203, 0.7031], ["O", 0.3427, 0.6013, 0.666], ["La", 0.8026, 0.9904, 0.5928], ["La", 0.0024, 0.2616, 0.4519], ["O", 0.646, 0.308, 0.7556], ["N", 0.5182, 0.9508, 0.5686], ["N", 0.1442, 0.4169, 0.7011], ["La", 0.2451, 0.2164, 0.9602], ["La", 0.0833, 0.4999, 0.649], ["O", 0.1504, 0.7954, 0.8932], ["O", 0.8233, 0.472, 0.5354], ["N", 0.1371, 0.6392, 0.443], ["O", 0.6113, 0.0529, 0.8892], ["La", 0.7933, 0.0236, 0.8667], ["O", 0.7754, 0.2465, 0.9021], ["O", 0.3752, 0.8667, 0.9776], ["La", 0.2944, 0.429, 0.8943], ["O", 0.6911, 0.6269, 0.7952], ["O", 0.1844, 0.1894, 0.45], ["La", 0.6079, 0.9529, 0.6975], ["La", 0.5024, 0.9938, 0.9435], ["La", 0.1089, 0.2708, 0.7339], ["O", 0.5114, 0.103, 0.7245], ["La", 0.2886, 0.2971, 0.5792], ["O", 0.7902, 0.1245, 0.806], ["N", 0.1804, 0.8674, 0.6652], ["N", 0.644, 0.1158, 0.9807], ["O", 0.0068, 0.4041, 0.8732], ["La", 0.7792, 0.2233, 0.5196], ["O", 0.0798, 0.6558, 0.5989], ["O", 0.5234, 0.5166, 0.4711], ["O", 0.7554, 0.0297, 0.5287], ["O", 0.8676, 0.3696, 0.9768], ["O", 0.7344, 0.3392, 0.6664], ["La", 0.5849, 0.4898, 0.5456], ["O", 0.2352, 0.8499, 0.4552], ["La", 0.212, 0.4973, 0.4838], ["La", 0.7651, 0.7325, 0.9358], ["N", 0.8934, 0.8697, 0.4447], ["O", 0.2917, 0.4161, 0.9572], ["O", 0.2104, 0.0269, 0.9614], ["La", 0.3276, 0.9138, 0.5662], ["O", 0.6125, 0.548, 0.6091], ["O", 0.7238, 0.8281, 0.8776], ["O", 0.9642, 0.7711, 0.9485], ["La", 0.8826, 0.0281, 0.6859], ["O", 0.4897, 0.4796, 0.8105], ["La", 0.551, 0.8876, 0.855], ["O", 0.9866, 0.2138, 0.5122], ["La", 0.5641, 0.0378, 0.5133], ["N", 0.8148, 0.3181, 0.4617], ["La", 0.5716, 0.2518, 0.9006], ["O", 0.3687, 0.749, 0.5973], ["O", 0.5637, 0.68, 0.5322], ["O", 0.9304, 0.6736, 0.5106], ["N", 0.9139, 0.0435, 0.9132], ["O", 0.0141, 0.666, 0.8278], ["N", 0.6278, 0.1401, 0.4519], ["N", 0.0413, 0.2265, 0.9521], ["O", 0.9805, 0.9044, 0.5312], ["O", 0.2465, 0.4341, 0.6175], ["N", 0.727, 0.5516, 0.9575], ["La", 0.5812, 0.5719, 0.8531], ["La", 0.8193, 0.4398, 0.9107], ["La", 0.3621, 0.7892, 0.6639], ["La", 0.4487, 0.4641, 0.6364], ["O", 0.4247, 0.6197, 0.7545], ["La", 0.5409, 0.5235, 0.9501], ["La", 0.0661, 0.9414, 0.93], ["O", 0.0214, 0.4523, 0.4629], ["La", 0.1028, 0.8732, 0.8349], ["O", 0.7176, 0.5647, 0.708], ["O", 0.9217, 0.6449, 0.6663], ["La", 0.848, 0.6954, 0.7218], ["La", 0.599, 0.4946, 0.7521], ["La", 0.0221, 0.8034, 0.638], ["La", 0.5511, 0.7662, 0.7664], ["La", 0.8392, 0.5204, 0.4764], ["O", 0.1944, 0.0784, 0.7174], ["O", 0.4425, 0.8683, 0.7224], ["La", 0.327, 0.6126, 0.8107], ["O", 0.7065, 0.8153, 0.7289], ["O", 0.2024, 0.5569, 0.8596], ["N", 0.3451, 0.386, 0.4454], ["La", 0.0344, 0.2143, 0.8885], ["N", 0.4059, 0.1202, 0.8065], ["O", 0.1779, 0.4176, 0.5413], ["O", 0.4154, 0.3075, 0.8649], ["La", 0.5359, 0.7183, 0.4736], ["La", 0.173, 0.0608, 0.6488], ["N", 0.9288, 0.4219, 0.6189], ["La", 0.3454, 0.0114, 0.757], ["O", 0.4751, 0.2712, 0.6346], ["La", 0.832, 0.7159, 0.8361], ["La", 0.0503, 0.0679, 0.5511], ["N", 0.2478, 0.4414, 0.7867]]}, "structure_after_r2scan": {"lattice_angstrom": [[12.272, 0.0, 0.0], [0.0, 12.272, 0.0], [0.0, 0.0, 36.698]], "sites_fractional": [["Ga", 0.9555, 0.9518, 0.4104], ["Ga", 0.2646, 0.2728, 0.4166], ["Ga", 0.0405, 0.5378, 0.4151], ["Ga", 0.2117, 0.7459, 0.4159], ["Ga", 0.549, 0.0137, 0.4296], ["Ga", 0.7207, 0.2338, 0.4281], ["Ga", 0.4506, 0.4798, 0.4238], ["Ga", 0.7877, 0.7737, 0.4214], ["Sb", 0.1277, 0.3805, 0.3732], ["Sb", 0.3859, 0.1207, 0.3807], ["Sb", 0.117, 0.8787, 0.3702], ["Sb", 0.3733, 0.6389, 0.3803], ["Sb", 0.6125, 0.3761, 0.3819], ["Sb", 0.8654, 0.128, 0.3795], ["Sb", 0.637, 0.8791, 0.3797], ["Sb", 0.8738, 0.6215, 0.3778], ["Ga", 0.9978, 0.2482, 0.3351], ["Ga", 0.2557, 0.0084, 0.3351], ["Ga", 0.9934, 0.7446, 0.3329], ["Ga", 0.2573, 0.5073, 0.3345], ["Ga", 0.5005, 0.2501, 0.3364], ["Ga", 0.7503, 0.0001, 0.3343], ["Ga", 0.5066, 0.7557, 0.3366], ["Ga", 0.7429, 0.4944, 0.3367], ["Sb", 0.125, 0.125, 0.2926], ["Sb", 0.375, 0.375, 0.2926], ["Sb", 0.125, 0.625, 0.2926], ["Sb", 0.375, 0.875, 0.2926], ["Sb", 0.625, 0.125, 0.2926], ["Sb", 0.875, 0.375, 0.2926], ["Sb", 0.625, 0.625, 0.2926], ["Sb", 0.875, 0.875, 0.2926], ["Ga", 0.0, 0.0, 0.2508], ["Ga", 0.25, 0.25, 0.2508], ["Ga", 0.0, 0.5, 0.2508], ["Ga", 0.25, 0.75, 0.2508], ["Ga", 0.5, 0.0, 0.2508], ["Ga", 0.75, 0.25, 0.2508], ["Ga", 0.5, 0.5, 0.2508], ["Ga", 0.75, 0.75, 0.2508], ["Sb", 0.125, 0.375, 0.209], ["Sb", 0.375, 0.125, 0.209], ["Sb", 0.125, 0.875, 0.209], ["Sb", 0.375, 0.625, 0.209], ["Sb", 0.625, 0.375, 0.209], ["Sb", 0.875, 0.125, 0.209], ["Sb", 0.625, 0.875, 0.209], ["Sb", 0.875, 0.625, 0.209], ["Ga", 0.0, 0.25, 0.1672], ["Ga", 0.25, 0.0, 0.1672], ["Ga", 0.0, 0.75, 0.1672], ["Ga", 0.25, 0.5, 0.1672], ["Ga", 0.5, 0.25, 0.1672], ["Ga", 0.75, 0.0, 0.1672], ["Ga", 0.5, 0.75, 0.1672], ["Ga", 0.75, 0.5, 0.1672], ["Sb", 0.125, 0.125, 0.1254], ["Sb", 0.375, 0.375, 0.1254], ["Sb", 0.125, 0.625, 0.1254], ["Sb", 0.375, 0.875, 0.1254], ["Sb", 0.625, 0.125, 0.1254], ["Sb", 0.875, 0.375, 0.1254], ["Sb", 0.625, 0.625, 0.1254], ["Sb", 0.875, 0.875, 0.1254], ["Ga", 0.0023, 0.9957, 0.0823], ["Ga", 0.2515, 0.248, 0.0813], ["Ga", 0.0008, 0.5004, 0.0842], ["Ga", 0.2515, 0.7455, 0.0815], ["Ga", 0.4987, 0.0, 0.0835], ["Ga", 0.7538, 0.2477, 0.0846], ["Ga", 0.4982, 0.5005, 0.0818], ["Ga", 0.7571, 0.7437, 0.0829], ["Sb", 0.1264, 0.3849, 0.0399], ["Sb", 0.3814, 0.1246, 0.0378], ["Sb", 0.1169, 0.859, 0.0389], ["Sb", 0.3703, 0.6185, 0.0359], ["Sb", 0.6324, 0.3734, 0.0434], ["Sb", 0.8826, 0.1304, 0.0413], ["Sb", 0.6149, 0.8595, 0.0429], ["Sb", 0.8878, 0.6232, 0.0396], ["Ga", 0.9901, 0.2988, 0.9926], ["Ga", 0.2656, 0.9648, 0.0022], ["Ga", 0.0286, 0.707, 0.9886], ["Ga", 0.2142, 0.5204, 0.9886], ["Ga", 0.5466, 0.2298, 0.9974], ["Ga", 0.6996, 0.0345, 0.0172], ["Ga", 0.477, 0.7665, 0.9932], ["Ga", 0.773, 0.4832, 0.0009], ["La", 0.0433, 0.4756, 0.8137], ["La", 0.2957, 0.0826, 0.8695], ["O", 0.5952, 0.3029, 0.5262], ["O", 0.1266, 0.2058, 0.5831], ["N", 0.5329, 0.7367, 0.9473], ["N", 0.8304, 0.6233, 0.8905], ["N", 0.7005, 0.0518, 0.645], ["La", 0.0319, 0.6419, 0.8995], ["La", 0.8859, 0.6229, 0.5667], ["La", 0.0075, 0.342, 0.5637], ["O", 0.189, 0.9713, 0.5201], ["O", 0.2058, 0.247, 0.896], ["La", 0.1025, 0.8745, 0.7323], ["O", 0.4102, 0.5727, 0.9031], ["O", 0.5143, 0.868, 0.6437], ["La", 0.7752, 0.9372, 0.7742], ["La", 0.8119, 0.1689, 0.9519], ["N", 0.2102, 0.8462, 0.7888], ["O", 0.9681, 0.3272, 0.7786], ["La", 0.5487, 0.2555, 0.6862], ["La", 0.4856, 0.0437, 0.617], ["La", 0.81, 0.236, 0.7578], ["O", 0.8649, 0.1912, 0.5778], ["O", 0.3964, 0.1466, 0.5015], ["O", 0.6134, 0.4456, 0.8992], ["La", 0.4907, 0.2851, 0.4741], ["La", 0.5769, 0.7594, 0.5896], ["O", 0.4558, 0.4159, 0.7018], ["N", 0.4927, 0.9199, 0.467], ["O", 0.4602, 0.7145, 0.829], ["O", 0.715, 0.7074, 0.4613], ["La", 0.3652, 0.3331, 0.8072], ["La", 0.2914, 0.5018, 0.7231], ["La", 0.2819, 0.0272, 0.4674], ["N", 0.9139, 0.873, 0.7272], ["O", 0.2127, 0.6606, 0.5166], ["O", 0.4023, 0.4587, 0.5678], ["O", 0.3942, 0.1425, 0.9242], ["La", 0.3143, 0.7473, 0.9155], ["N", 0.1328, 0.6236, 0.9626], ["La", 0.0853, 0.7829, 0.491], ["N", 0.9697, 0.9851, 0.6261], ["La", 0.8057, 0.8441, 0.5075], ["N", 0.7761, 0.7787, 0.5776], ["N", 0.3016, 0.9829, 0.6152], ["La", 0.8453, 0.2437, 0.6387], ["La", 0.2369, 0.587, 0.5738], ["O", 0.734, 0.0688, 0.7313], ["O", 0.5193, 0.3207, 0.9585], ["N", 0.3729, 0.9095, 0.8914], ["O", 0.107, 0.0458, 0.8697], ["O", 0.8838, 0.8976, 0.8268], ["N", 0.576, 0.9359, 0.7905], ["La", 0.7523, 0.518, 0.6456], ["La", 0.5634, 0.1254, 0.7831], ["O", 0.9259, 0.1986, 0.7035], ["O", 0.3152, 0.5974, 0.6683], ["La", 0.7928, 0.984, 0.5922], ["La", 0.9962, 0.2607, 0.4525], ["O", 0.6359, 0.3014, 0.7453], ["N", 0.4996, 0.9421, 0.5664], ["N", 0.1357, 0.4027, 0.7028], ["La", 0.2395, 0.2198, 0.9578], ["La", 0.0692, 0.4946, 0.6521], ["O", 0.11, 0.8143, 0.895], ["O", 0.8056, 0.465, 0.5329], ["N", 0.1264, 0.6397, 0.4395], ["O", 0.5876, 0.0545, 0.8861], ["La", 0.772, 0.0227, 0.8669], ["O", 0.7568, 0.2518, 0.9006], ["O", 0.3654, 0.8695, 0.9797], ["La", 0.2556, 0.4459, 0.8934], ["O", 0.7022, 0.6468, 0.7815], ["O", 0.1778, 0.1858, 0.4478], ["La", 0.5858, 0.9549, 0.6965], ["La", 0.4833, 0.9873, 0.9406], ["La", 0.0884, 0.2567, 0.7335], ["O", 0.4828, 0.1053, 0.7227], ["La", 0.2949, 0.2944, 0.5794], ["O", 0.7589, 0.1189, 0.8055], ["N", 0.1485, 0.8506, 0.6701], ["N", 0.6297, 0.1084, 0.9798], ["O", 0.0398, 0.423, 0.8743], ["La", 0.7725, 0.2276, 0.5206], ["O", 0.0621, 0.6451, 0.5976], ["O", 0.5152, 0.5151, 0.4698], ["O", 0.7441, 0.0283, 0.5286], ["O", 0.8602, 0.3703, 0.9782], ["O", 0.6975, 0.3422, 0.6573], ["La", 0.5714, 0.4905, 0.5437], ["O", 0.2277, 0.8495, 0.4528], ["La", 0.2036, 0.4999, 0.4803], ["La", 0.7434, 0.7356, 0.9357], ["N", 0.8935, 0.8643, 0.4449], ["O", 0.2749, 0.4201, 0.9563], ["O", 0.2014, 0.0292, 0.962], ["La", 0.3175, 0.8828, 0.5619], ["O", 0.5947, 0.5572, 0.6063], ["O", 0.6998, 0.8289, 0.8752], ["O", 0.9446, 0.7748, 0.9524], ["La", 0.8669, 0.0195, 0.6865], ["O", 0.521, 0.4389, 0.8052], ["La", 0.5262, 0.8834, 0.8526], ["O", 0.9799, 0.2108, 0.5121], ["La", 0.5536, 0.0362, 0.5133], ["N", 0.808, 0.3126, 0.4616], ["La", 0.5481, 0.2543, 0.9003], ["O", 0.358, 0.7261, 0.5962], ["O", 0.5561, 0.6812, 0.5297], ["O", 0.9164, 0.6676, 0.5085], ["N", 0.8838, 0.0355, 0.9158], ["O", 0.9975, 0.6714, 0.8299], ["N", 0.6147, 0.1412, 0.4507], ["N", 0.0297, 0.2247, 0.9505], ["O", 0.9675, 0.898, 0.529], ["O", 0.2226, 0.4313, 0.6144], ["N", 0.7138, 0.5538, 0.9604], ["La", 0.5327, 0.5469, 0.8549], ["La", 0.7965, 0.4462, 0.9139], ["La", 0.3387, 0.7916, 0.6599], ["La", 0.4262, 0.4746, 0.6358], ["O", 0.4127, 0.6096, 0.7575], ["La", 0.5227, 0.5217, 0.9536], ["La", 0.0416, 0.9493, 0.9343], ["O", 0.0105, 0.4522, 0.4593], ["La", 0.0742, 0.8757, 0.8362], ["O", 0.6953, 0.5645, 0.7019], ["O", 0.9081, 0.6378, 0.6683], ["La", 0.816, 0.6919, 0.7244], ["La", 0.5869, 0.4885, 0.7483], ["La", 0.0005, 0.7881, 0.6374], ["La", 0.5292, 0.7604, 0.7631], ["La", 0.8268, 0.516, 0.4746], ["O", 0.1677, 0.0594, 0.7212], ["O", 0.419, 0.8646, 0.7193], ["La", 0.2822, 0.6659, 0.8095], ["O", 0.6782, 0.8169, 0.7248], ["O", 0.2106, 0.6172, 0.8684], ["N", 0.3401, 0.3842, 0.4429], ["La", 0.026, 0.2226, 0.8877], ["N", 0.3747, 0.1304, 0.8057], ["O", 0.1668, 0.4219, 0.5369], ["O", 0.4065, 0.3525, 0.8661], ["La", 0.5265, 0.7197, 0.4711], ["La", 0.155, 0.0378, 0.6499], ["N", 0.9205, 0.4124, 0.6202], ["La", 0.3298, 0.0018, 0.7571], ["O", 0.4294, 0.2745, 0.6293], ["La", 0.8099, 0.7133, 0.8359], ["La", 0.0418, 0.0587, 0.5497], ["N", 0.2237, 0.4654, 0.7945]]}, "definitions": "The barrier for holes is the channel's valence edge less the insulator's, and that for electrons is the insulator's conduction edge less the channel's. By our own rule, the glass's valence edge passes over one filled level for every 20 anions, which in oxides usually puts it 0.2 to 0.7 eV under the highest, and with nitrogen can put it further. Its conduction edge passes over up to as many empty levels that are spread over fewer than ten atoms.", "run_times": ["r²SCAN and HSE06 on the channel's crystal in our DFT code (8 atoms): 64 s on 16 vCPUs (AMD EPYC).", "melt, quench and vibrations of the glass with PET-MAD, 6 runs (92 atoms): 809 to 1,671 s each on 4 vCPUs (AMD EPYC, Intel Xeon).", "r²SCAN relaxation of the glass in our DFT code, 6 runs (92 atoms): 412 to 1,314 s each on 16 vCPUs (AMD EPYC).", "levels of the glass in our DFT code, once with HSE06 and twice with dielectric-dependent PBE0, 6 runs (92 atoms): 327 to 481 s each on 16 vCPUs (AMD EPYC).", "melt and quench of the insulator on the channel with PET-MAD, 10 runs (239 atoms): 1,060 to 2,718 s each on 16 vCPUs (AMD EPYC).", "r²SCAN relaxation of the stack in our DFT code, 10 runs (239 atoms): 495 to 1,188 s each on 16 vCPUs (AMD EPYC, Intel Xeon)."]}